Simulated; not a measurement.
{"material": "amorphous Si₂N₂O", "defect": "N vacancy", "method": "These results are calculated by density functional theory, in the hybrid HSE06 unless a key names another functional. The film is modelled by 6 periodic cells, with no surface, which were chosen from 32 for a low energy, a wide gap and few dangling bonds. First the learned potential PET-MAD-S 1.6 quenched 1 from the melt at about 60 K/ps, with springs to keep hot anions from pairing; learned NEP potentials quenched 5 from the melt at about 4 K/ps and a chosen density, with springs against gas molecules, and the learned PET-MAD-S 1.6 annealed those. r²SCAN then aged each by keeping whichever of over 100 local disturbances lowered it, and r²SCAN+rVV10 relaxed it to zero stress. Plain r²SCAN then relaxed its atoms once more. Each site is a random N atom of a cell. The film only relaxes about the defect, and isn't melted or annealed with it. The search can move the defect by a bond or more, and to another place at each charge. Our plane-wave PAW DFT code relaxed each charge at fixed volume and spin, first in r²SCAN (500 eV) from distorted starts and from the neighbouring charges' structures, and then in HSE06 (450 eV) from the best of those, at the k-point (¼, ¼, ¼), with Γ too for the band edges. Spin–orbit coupling and zero-point motion are left out. Charged cells have Kumagai and Oba's correction, and vertical levels that of Gake et al., both in our own code, with the film's dielectric constants from perturbation theory in r²SCAN, at Γ in one to three of its cells.", "known_error": "In our tests, mostly on vacancies, H and main-group guests in oxides and nitrides, a site's thermodynamic level in HSE06 moved by 0.05 eV in VASP at the same structures (root mean square), by 0.2 in a cell four times as large, and by 0.2 with 60% more starts, which moved a mean of six sites by 0.1. Most hardly moved, and a few by 1 eV or more. Those starts moved HSE06's vertical levels by 0.4 eV, and formation energies in both HSE06 and r²SCAN by 0.2, apart from two sites in Si₃N₄. Where we compared them, HSE06's gaps of such cells lay from about 1.5 eV under measured ones (SiO₂ and AlN) to about 1 over (Nb₂O₅), so whether a level near an edge is in a real film's gap isn't settled.", "check_against_measurements": "We found no measured level of an identified defect in an amorphous nitride. In HSE06, eleven vertical levels in amorphous oxides were 0.9 eV from measured absorption, photoemission and detrapping energies (root mean square), which misses our bar of 0.6, though an absorption also has the attraction that these leave out. The error in a change was 1.2 eV, against 2.1 for predicting none. HSE06's thermodynamic levels in two silicate glasses failed against redox potentials in melts: under 80% of pairs were in order, and changes were worse than predicting none. A melt compensates each charge and these cells don't, and the errors follow the defect's charge, by about 1 eV for each unit.", "warnings": ["Some of these results are doubtful; see the notes after them."], "definitions": "A level is the Fermi level at which two relaxed charges are equal in energy, whatever barrier lies between them. A vertical level keeps the atoms of its first charge, and has no attraction between electron and hole. Each method's edges are its own highest filled and lowest empty levels of the same cell with nothing added. They can be tail states, and they and the film's own traps can lie on the miscoordinated atoms that a fast quench leaves. U is the level at which a charge gains an electron less that at which it loses one. It is given only at sites where every carrier is on or beside the defect, so its mean needn't be the difference of the mean levels. A carrier counts as spread if under about half of it lies in a sphere of 15 atoms' volume. So small a cell can't hold a shallow, hydrogen-like state. A state with no unpaired electron is spin-restricted. Each method has its own state of each charge, which is the lowest that it found, except that one with a spread carrier has to be 0.7 eV lower to count, and one with a carrier trapped elsewhere 0.5 eV. Charges that weren't tried can be lower, as the film itself can trap further carriers. A bond is any contact within 0.45 Å of the covalent radii's sum that no third atom bridges at over 80°. Formation energies have the Fermi level at the method's own valence edge, and exchange atoms with N₂ molecules. They leave out what the glass itself gained, where undoing the defect shows a gain. That as first relaxed is of the vacancy where it was made, with no search. An atom's spin or share is that in its Voronoi cell.", "charges_tried": ["+2", "+1", "0", "−1"], "charges_left_out_as_too_large_for_the_cell": ["+3"], "site": "11 of 12", "place_angstrom": [9.17, 7.46, 9.51], "bonds_of_the_N_that_was_there_in_r2scan": "Si at 1.71, Si at 1.71, Si at 1.75 Å", "the_host_cells_atoms_by_number_of_bonds_in_r2scan": {"N": {"2": 1, "3": 41, "4": 2}, "O": {"2": 22}, "Si": {"4": 43, "5": 1}}, "structure_before_relaxing_made_from_the_r2scan_host": {"lattice_angstrom": [[11.337, 0.254, -0.166], [0.25, 10.984, -0.148], [-0.163, -0.148, 10.613]], "positions_angstrom": {"N1": [8.77, 9.13, 2.86], "N2": [8.17, 6.69, 4.06], "N3": [2.21, 6.44, 2.21], "N4": [10.74, 3.15, 1.56], "N5": [10.92, 9.67, 0.27], "N6": [0.51, 2.91, 10.1], "N7": [11.46, 5.09, 3.51], "N8": [9.17, 4.62, 10.14], "N9": [5.64, 9.97, 2.73], "N10": [2.77, 4.83, 10.33], "N11": [8.68, 7.69, 6.68], "N12": [3.48, 1.18, 2.65], "N13": [6.34, 8.63, 5.38], "N14": [10.79, 10.63, 2.88], "N15": [7.32, 0.22, 6.13], "N16": [9.13, 4.55, 5.44], "N17": [8.39, 0.29, 0.86], "N18": [7.36, 4.24, 8.06], "N19": [2.13, 9.41, 2.17], "N20": [6.39, 2.25, 1.66], "N21": [6.63, 4.73, 0.22], "N22": [3.69, 10.61, 0.24], "N23": [2.83, 3.4, 8.26], "N24": [6.66, 5.74, 5.85], "N25": [4.66, 9.15, 8.93], "N26": [-0.02, 8.02, 7.86], "N27": [7.24, 9.33, 8.19], "N28": [7.6, 2.59, 5.81], "N29": [10.2, 1.32, 5.37], "N30": [10.31, 1.21, 9.96], "N31": [4.44, 4.2, 2.03], "N32": [9.78, 2.94, 7.61], "N33": [3.45, 2.3, 0.21], "N34": [5.73, 0.41, 10.11], "N35": [-0.3, 5.66, 1.09], "N36": [4.19, 8.08, 0.94], "N37": [4.15, 10.43, 4.59], "N38": [1.0, 0.55, 1.45], "N39": [5.65, 1.64, 4.31], "N40": [7.08, 4.03, 3.27], "N41": [8.21, 1.09, 3.54], "N42": [3.41, 0.74, 8.56], "N43": [2.04, 3.66, 2.07], "O44": [8.64, 6.83, 1.38], "O45": [0.62, 1.98, 3.82], "O46": [2.84, 9.79, 6.75], "O47": [6.75, 6.8, 8.35], "O48": [4.02, 7.91, 3.65], "O49": [6.67, 9.06, 0.22], "O50": [5.06, 2.29, 6.97], "O51": [0.52, 1.46, 7.72], "O52": [2.27, 8.54, 9.3], "O53": [2.73, 1.44, 6.12], "O54": [5.36, 10.58, 6.89], "O55": [0.43, 7.13, 10.02], "O56": [11.25, 7.84, 2.88], "O57": [0.29, 3.57, 5.98], "O58": [11.05, 6.5, 5.73], "O59": [10.46, 8.98, 5.14], "O60": [1.41, 10.69, 4.75], "O61": [4.72, 5.31, 7.98], "O62": [9.66, 9.9, 8.8], "O63": [2.25, 6.2, 8.05], "O64": [7.69, 2.3, 9.94], "O65": [6.42, 7.59, 2.35], "Si66": [3.5, 2.73, 1.89], "Si67": [10.39, 7.86, 6.36], "Si68": [8.01, 7.57, 2.63], "Si69": [0.58, 3.35, 2.93], "Si70": [7.11, 1.43, 0.35], "Si71": [10.76, 5.04, 5.11], "Si72": [2.3, 3.22, 9.9], "Si73": [8.93, 10.81, 2.35], "Si74": [6.29, 5.47, 7.53], "Si75": [9.74, 10.73, 10.17], "Si76": [7.59, 3.95, 9.79], "Si77": [2.58, -0.01, 1.77], "Si78": [4.69, 0.44, 3.59], "Si79": [3.08, 7.94, 2.29], "Si80": [6.16, 4.05, 1.64], "Si81": [10.33, 8.99, 3.55], "Si82": [6.17, 1.63, 5.98], "Si83": [8.44, 3.68, 6.85], "Si84": [0.15, 1.75, 0.7], "Si85": [1.32, 7.36, 8.69], "Si86": [10.75, 4.36, 0.34], "Si87": [8.49, 1.17, 5.27], "Si88": [0.49, 6.15, 2.53], "Si89": [9.52, 6.41, 0.11], "Si90": [6.78, 9.85, 6.6], "Si91": [10.94, 2.48, 6.42], "Si92": [6.19, 9.74, 9.46], "Si93": [2.82, 10.85, 5.51], "Si94": [10.83, 2.22, 8.73], "Si95": [7.42, 7.27, 5.51], "Si96": [6.92, 2.29, 3.3], "Si97": [4.01, 0.77, 10.15], "Si98": [7.69, 5.04, 4.53], "Si99": [-0.05, 0.58, 4.32], "Si100": [3.54, 8.89, 10.19], "Si101": [3.5, 2.04, 7.45], "Si102": [8.02, 7.8, 8.29], "Si103": [5.09, 9.05, 4.19], "Si104": [0.59, 9.96, 1.65], "Si105": [10.56, 8.5, 9.36], "Si106": [3.0, 5.06, 1.48], "Si107": [4.04, 10.19, 7.76], "Si108": [3.27, 5.05, 8.63], "Si109": [5.71, 8.76, 1.49]}}, "gap_in_hse06_ev": 4.71, "gap_in_r2scan_ev": 3.81, "levels": [{"charges": "+2/+1", "above_valence_edge_in_hse06_ev": -0.8, "below_conduction_edge_in_hse06_ev": 5.51, "above_valence_edge_in_r2scan_ev": -1.2, "notes_on_hse06": ["Here it lies below the valence edge, so charge +2 is at best metastable."]}, {"charges": "+1/0", "above_valence_edge_in_hse06_ev": 2.71, "below_conduction_edge_in_hse06_ev": 2.01, "above_valence_edge_in_r2scan_ev": 2.05}, {"charges": "0/−1", "above_valence_edge_in_hse06_ev": 3.58, "below_conduction_edge_in_hse06_ev": 1.13, "above_valence_edge_in_r2scan_ev": 2.99}], "vertical_levels": [{"from_charge": "+2", "to_charge": "+1", "above_valence_edge_in_hse06_ev": 0.38, "below_conduction_edge_in_hse06_ev": 4.33}, {"from_charge": "+1", "to_charge": "0", "above_valence_edge_in_hse06_ev": 4.0, "below_conduction_edge_in_hse06_ev": 0.72}, {"from_charge": "0", "to_charge": "+1", "above_valence_edge_in_hse06_ev": 1.4, "below_conduction_edge_in_hse06_ev": 3.31}, {"from_charge": "0", "to_charge": "−1", "above_valence_edge_in_hse06_ev": 4.64, "below_conduction_edge_in_hse06_ev": 0.07}, {"from_charge": "−1", "to_charge": "0", "above_valence_edge_in_hse06_ev": 0.54, "below_conduction_edge_in_hse06_ev": 4.17}], "u_by_charge_in_hse06_ev": {"+1": 3.5, "0": 0.87}, "neutral_formation_energy_as_first_relaxed_in_hse06_ev": 4.67, "neutral_formation_energy_as_first_relaxed_in_r2scan_ev": 4.79, "states_in_hse06": [{"charge": "+2", "unpaired_electrons": 1, "carriers": "on or beside the defect", "formation_energy_in_hse06_ev": 1.37, "formation_energy_in_r2scan_ev": 2.54, "correction_included_in_hse06_ev": 0.84, "N_atoms_that_moved_over_1.2_angstrom_and_may_have_moved_the_defect": 1, "shortest_new_or_shortened_unbridged_contacts_between_the_films_cations": ["Si86–Si88 at 2.66 Å"], "atoms_with_most_spin": [{"atom": "N27", "spin": 0.64, "from_where_the_vacancy_was_made_angstrom": 3.1, "bonds": "Si at 1.76, Si at 1.77, Si at 1.81 Å"}, {"atom": "O62", "spin": 0.22, "from_where_the_vacancy_was_made_angstrom": 2.4, "bonds": "Si at 1.62, Si at 1.94 Å"}], "unpaired_electrons_tried_in_either_method": [1], "starts": {"HSE06": 1, "r²SCAN": 23}, "largest_force_ev_per_angstrom": 0.019, "relaxed_positions_of_atoms_that_moved_over_0.15_angstrom": {"N8": [9.37, 4.67, 10.22], "N20": [6.51, 2.41, 1.6], "N21": [7.15, 5.04, 0.3], "N26": [-0.21, 7.91, 8.09], "N31": [4.58, 4.27, 1.86], "N35": [-2.39, 7.24, -0.77], "N43": [2.18, 3.68, 2.15], "O44": [8.98, 6.71, 1.62], "O47": [6.56, 6.88, 8.24], "O52": [2.17, 8.33, 9.53], "O55": [0.18, 6.85, 10.18], "O62": [9.3, 9.77, 8.91], "O63": [2.11, 6.15, 8.11], "O65": [6.57, 7.52, 2.2], "Si76": [7.84, 3.91, 9.72], "Si80": [6.32, 4.2, 1.65], "Si85": [1.16, 7.21, 8.89], "Si86": [10.97, 4.61, 0.48], "Si89": [8.58, 6.17, 0.16], "Si105": [10.32, 8.25, 9.56]}}, {"charge": "+1", "unpaired_electrons": 0, "carriers": "on or beside the defect", "lowest_of_the_charges_tried_at_fermi_levels": "below 2.71 eV", "formation_energy_in_hse06_ev": 0.58, "formation_energy_in_r2scan_ev": 1.35, "correction_included_in_hse06_ev": 0.2, "N_atoms_that_moved_over_1.2_angstrom_and_may_have_moved_the_defect": 1, "shortest_new_or_shortened_unbridged_contacts_between_the_films_cations": ["Si86–Si88 at 2.65 Å"], "unpaired_electrons_tried_in_either_method": [0, 2], "starts": {"HSE06": 1, "r²SCAN": 33}, "largest_force_ev_per_angstrom": 0.036, "relaxed_positions_of_atoms_that_moved_over_0.15_angstrom": {"N8": [9.38, 4.67, 10.2], "N20": [6.52, 2.4, 1.58], "N21": [7.16, 5.03, 0.29], "N26": [-0.18, 7.87, 8.06], "N31": [4.59, 4.27, 1.86], "N35": [-2.39, 7.28, -0.79], "N43": [2.19, 3.67, 2.15], "O44": [8.98, 6.71, 1.6], "O47": [6.59, 6.84, 8.27], "O52": [2.14, 8.32, 9.55], "O55": [0.17, 6.84, 10.18], "O62": [9.51, 9.75, 8.93], "O65": [6.57, 7.53, 2.18], "Si76": [7.85, 3.9, 9.72], "Si80": [6.34, 4.19, 1.64], "Si85": [1.15, 7.19, 8.89], "Si86": [10.98, 4.62, 0.48], "Si89": [8.59, 6.2, 0.12], "Si105": [10.33, 8.3, 9.54]}}, {"charge": "0", "unpaired_electrons": 1, "carriers": "on or beside the defect", "lowest_of_the_charges_tried_at_fermi_levels": "above 2.71 eV and below 3.58 eV", "formation_energy_in_hse06_ev": 3.28, "formation_energy_in_r2scan_ev": 3.4, "N_atoms_that_moved_over_1.2_angstrom_and_may_have_moved_the_defect": 1, "shortest_new_or_shortened_unbridged_contacts_between_the_films_cations": ["Si86–Si88 at 2.49 Å"], "atoms_with_most_spin": [{"atom": "Si86", "spin": 0.52, "from_where_the_vacancy_was_made_angstrom": 3.6, "bonds": "N at 1.74, N at 1.80, Si at 2.49 Å"}, {"atom": "Si88", "spin": 0.13, "from_where_the_vacancy_was_made_angstrom": 4.4, "bonds": "O at 1.67, N at 1.78, N at 1.81, Si at 2.49 Å"}], "other_minima": [{"uncorrected_energy_over_this_in_hse06_ev": 1.38, "unpaired_electrons": 1}], "unpaired_electrons_tried_in_either_method": [1], "starts": {"HSE06": 2, "r²SCAN": 35}, "largest_force_ev_per_angstrom": 0.027, "relaxed_positions_of_atoms_that_moved_over_0.15_angstrom": {"N4": [10.92, 3.35, 1.46], "N6": [0.79, 2.49, 9.95], "N8": [9.35, 4.74, 10.24], "N20": [6.49, 2.41, 1.59], "N21": [7.12, 5.05, 0.31], "N26": [-0.19, 7.86, 8.08], "N31": [4.59, 4.31, 1.9], "N33": [3.64, 2.35, 0.19], "N35": [-2.41, 7.3, -0.77], "N43": [2.22, 3.67, 2.16], "O44": [8.91, 6.77, 1.61], "O47": [6.6, 6.82, 8.29], "O51": [0.49, 1.27, 7.59], "O52": [2.12, 8.33, 9.56], "O55": [0.16, 6.86, 10.2], "O62": [9.5, 9.75, 8.94], "O65": [6.53, 7.55, 2.24], "Si66": [3.67, 2.77, 1.86], "Si76": [7.88, 3.92, 9.76], "Si80": [6.33, 4.21, 1.66], "Si85": [1.14, 7.19, 8.92], "Si86": [11.03, 4.86, 0.49], "Si89": [8.55, 6.23, 0.14], "Si94": [10.95, 2.06, 8.7], "Si105": [10.32, 8.31, 9.56]}}, {"charge": "−1", "unpaired_electrons": 0, "carriers": "on or beside the defect", "lowest_of_the_charges_tried_at_fermi_levels": "above 3.58 eV", "formation_energy_in_hse06_ev": 6.86, "formation_energy_in_r2scan_ev": 6.39, "correction_included_in_hse06_ev": 0.26, "shortest_new_or_shortened_unbridged_contacts_between_the_films_cations": ["Si102–Si105 at 2.29 Å", "Si89–Si105 at 2.33 Å"], "unpaired_electrons_tried_in_either_method": [0], "starts": {"HSE06": 1, "r²SCAN": 31}, "largest_force_ev_per_angstrom": 0.029, "relaxed_positions_of_atoms_that_moved_over_0.15_angstrom": {"N1": [8.8, 9.14, 3.02], "N4": [10.85, 3.44, 1.33], "N5": [10.87, 9.65, 0.42], "N6": [0.63, 2.83, 10.0], "N8": [9.31, 4.89, 10.1], "N10": [2.93, 4.8, 10.33], "N21": [6.76, 4.79, 0.3], "N22": [3.47, 10.55, 0.16], "N25": [4.4, 9.08, 8.92], "N26": [-0.26, 7.62, 8.21], "N27": [7.04, 9.33, 8.1], "N35": [-0.19, 5.84, 1.24], "O44": [8.64, 7.08, 1.29], "O45": [0.41, 2.11, 3.73], "O46": [2.71, 9.85, 6.7], "O52": [1.95, 7.91, 9.82], "O54": [5.22, 10.53, 6.85], "O55": [0.42, 5.39, 9.54], "O56": [11.35, 7.91, 3.09], "O59": [10.57, 8.96, 5.33], "O60": [1.42, 10.87, 4.68], "O62": [9.46, 9.87, 8.96], "Si67": [10.35, 7.75, 6.48], "Si69": [0.54, 3.46, 2.81], "Si76": [7.76, 4.07, 9.88], "Si81": [10.38, 9.02, 3.73], "Si85": [1.09, 6.74, 8.92], "Si86": [11.13, 4.73, -0.04], "Si88": [0.57, 6.22, 2.66], "Si89": [9.75, 6.64, 0.22], "Si92": [6.02, 9.69, 9.41], "Si100": [3.3, 8.75, 10.23], "Si102": [7.96, 7.87, 8.17], "Si105": [9.9, 8.26, 9.33]}}], "notes_on_the_results": {"warnings": ["In Si₃N₄, in both HSE06 and r²SCAN, a longer search lowered a few sites of defects in place of N by 2 eV or more, as the network rebonded about them, so these formation energies are the least settled."]}}